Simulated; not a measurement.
{"formula": "LaP7", "space_group": "P2_1/c", "property": "Seebeck coefficient against doping and temperature", "of": {"carriers": "electrons"}, "method": {"name": "Boltzmann equation at a constant relaxation time, on r²SCAN's bands with spin–orbit coupling", "program": "The DFT code and BoltzTraP2 26.3.1", "known_error": "In our only tests with gaps over 1 eV in r²SCAN, on three oxides and TiCoSb, whose gaps reach 2.2 eV, it fell short of all 14 measured coefficients, typically by a third. Our checks add no k-points between the lines that a note describes, so a value can occasionally be off by several times what they show, above all where many bands cross near an edge, as in a supercell."}, "notes": ["Each mass is that of one parabolic band with as many electrons and the same conductivity or Seebeck coefficient. Those are of the electrons alone, and count the undoped crystal's own among them.", "The values without an axis are for grains of all orientations side by side. In so low a symmetry the axes are the conductivity's principal ones, which are found anew at each doping and temperature.", "While one sign of carrier conducts, the coefficient depends on how the relaxation time changes with energy, and not on its length. The second set of values has scattering in proportion to the density of states, which in doped crystals missed measurements by more, nearly always falling short, and sometimes had the wrong sign.", "The highest power factor is sought among the dopings of 10¹⁷ to 10²¹ per cm³ that give the coefficient the carriers' own sign, and leave the Fermi level within 0.5 eV of the gap.", "Doping only moves the Fermi level in the static crystal's bands, which is crude at 10²¹ per cm³. Phonon drag and polarons are left out, and whether the crystal can be so doped or so heated isn't calculated."], "caution": "Some of these results are doubtful; see the notes after them.", "values": {"net_doping_per_cm3": [1e+18, 1e+19, 1e+20, 1e+21], "seebeck_coefficient_microvolt_per_K": {"300 K": [-552, -354, -163, -44], "600 K": [-634, -436, -242, -80], "900 K": [-525, -480, -287, -106]}, "seebeck_coefficient_with_scattering_by_density_of_states_microvolt_per_K": {"300 K": [-526, -328, -132, -27], "600 K": [-591, -393, -198, -58], "900 K": [-574, -439, -245, -82]}, "seebeck_coefficient_by_axis_microvolt_per_K": {"best conducting": {"300 K": [-548, -350, -160, -38], "600 K": [-627, -429, -235, -72], "900 K": [-583, -472, -278, -97]}, "second": {"300 K": [-562, -363, null, -56], "600 K": [-662, -464, -269, -92], "900 K": [null, -502, -309, -117]}, "third": {"300 K": [null, -378, null, -64], "600 K": [-647, -450, -256, -104], "900 K": [null, -498, -311, -137]}}, "conductivity_over_relaxation_time_1e18_per_ohm_m_s": {"300 K": [0.031, 0.31, 3.1, 24], "600 K": [0.028, 0.28, 2.8, 23], "900 K": [0.037, 0.26, 2.5, 21]}, "conductivity_over_relaxation_time_by_axis_1e18_per_ohm_m_s": {"best conducting": {"300 K": [0.074, 0.74, 7.1, 51], "600 K": [0.065, 0.65, 6.3, 48], "900 K": [0.079, 0.57, 5.5, 44]}, "second": {"300 K": [0.01, 0.1, 1.0, 12], "600 K": [0.011, 0.11, 1.1, 12], "900 K": [0.017, 0.11, 1.1, 11]}, "third": {"300 K": [null, 0.095, 1.0, 8.8], "600 K": [0.0099, 0.099, 0.98, 9.2], "900 K": [0.017, 0.099, 0.97, 9.5]}}, "undoped_seebeck_coefficient_microvolt_per_K": {"600 K": -355, "900 K": -296}, "undoped_seebeck_coefficient_with_scattering_by_density_of_states_microvolt_per_K": {"600 K": -743, "900 K": -524}, "undoped_seebeck_coefficient_by_axis_microvolt_per_K": {"best conducting": {"600 K": -624, "900 K": -475}, "second": {"600 K": 275, "900 K": 86}, "third": {"600 K": null, "900 K": null}}, "undoped_conductivity_over_relaxation_time_1e18_per_ohm_m_s": {"600 K": 0.0005, "900 K": 0.024}, "undoped_conductivity_over_relaxation_time_by_axis_1e18_per_ohm_m_s": {"best conducting": {"600 K": 0.00096, "900 K": 0.044}, "second": {"600 K": 0.00032, "900 K": 0.014}, "third": {"600 K": 0.00023, "900 K": 0.012}}, "undoped_carriers_of_each_sign_per_cm3": {"600 K": 1.2e+16, "900 K": 6.6e+17}, "fermi_level_above_the_conduction_band_bottom_eV": {"300 K": [-0.11, -0.05, 0.02, 0.2], "600 K": [-0.27, -0.15, -0.02, 0.19], "900 K": [-0.42, -0.27, -0.08, 0.18]}, "conductivity_mass_in_electron_masses": {"300 K": [0.9, 0.91, 0.92, 1.2], "600 K": [0.99, 0.99, 1.0, 1.2], "900 K": [1.1, 1.1, 1.1, 1.3]}, "seebeck_mass_in_electron_masses": {"300 K": [1.6, 1.6, 1.5, 1.5], "600 K": [1.5, 1.5, 1.5, 1.4], "900 K": [1.4, 1.4, 1.4, 1.3]}, "highest_power_factor_over_relaxation_time_1e10_W_per_m_K2_s": {"300 K": 8.2, "600 K": 20, "900 K": 29}, "doping_at_that_power_factor_per_cm3": {"300 K": 1e+20, "600 K": 3e+20, "900 K": 4e+20}, "seebeck_coefficient_at_that_power_factor_microvolt_per_K": {"300 K": -152, "600 K": -154, "900 K": -169}, "gap_of_these_bands_eV": 1.05}, "structure": {"cell": {"a": 7.047, "b": 11.763, "c": 10.342, "beta": 129.55}, "sites": [["La", "4e", 0.1136, 0.1511, 0.2159], ["P", "4e", 0.1629, 0.0113, 0.5089], ["P", "4e", 0.2682, 0.6002, 0.6802], ["P", "4e", 0.2874, 0.7195, 0.2493], ["P", "4e", 0.2966, 0.6613, 0.0493], ["P", "4e", 0.3146, 0.0353, 0.9094], ["P", "4e", 0.3163, 0.189, 0.0286], ["P", "4e", 0.3621, 0.1136, 0.7375]], "relaxed_in": "r²SCAN", "starting_structure": "a calculated one from the Materials Project"}, "ground_state": {"method": "r²SCAN", "program": "dft", "energy_above_hull_meV_per_atom": 0, "magnetic_order": "none"}, "notes_on_the_results": {"notes": ["The undoped crystal's own electrons and holes change the coefficient by 10 μV/K or more up to 10¹⁸ per cm³ at 900 K, and the second set's often at heavier doping and lower temperature too. Those values hang on the gap, and on giving electrons and holes the same relaxation time. r²SCAN usually makes a gap too narrow. HSE06 gives these bands a gap of 1.43 eV.", "The bands have a gap of 1.05 eV, against a gap of 1.05 eV without spin–orbit coupling. r²SCAN puts empty f bands too low and filled ones too high, so these results would be unreliable if the narrow f bands of La lay near a band edge, which this calculation doesn't tell.", "Within 0.3 eV of their bottom, the conduction bands have minima at the zone-boundary point k = (0.5, 0, 0) (one valley). Here k is in the reciprocal axes of the conventional cell. Valleys with a barrier of under 15 meV between them count as one. Where two bands cross, the interpolation can make the crossing look like a valley.", "The sums count the calculated bands' states within 1.2 eV of the band edges, with BoltzTraP2's limit on the Fermi function's argument (fd._FD_XMAX) set to 60. For the second set, our script finds the mean squared velocity at each energy in bins of 0.005 meV, on up to eight randomly shifted k-meshes.", "BoltzTraP2 interpolated the bands from 496 k-points that symmetry leaves distinct, and misses further points near the edges by about 2 meV. The crystal's lattice planes lie up to 11.8 Å apart, so each k-point near a band edge was put on a line of 12 across the zone, at right angles to those planes. As a check, the sums were repeated with lines of half as many, and with a Fourier series that is smoother from one line to the next, each time with other random shifts. That changes the given tables of Seebeck coefficients and conductivities by 5% or less, with a coefficient's size taken as at least 86 μV/K and at most 500. Any that it changes by over 5%, or doesn't give, is null, as is an axis's coefficient wherever its conductivity is. So is any mass or power factor that rests on one, or itself changes by over 10%, or whose best doping isn't settled.", "The undoped values hang on the gap, and the coefficient above all on the assumption that electrons and holes have the same relaxation time. At 600 K they hold only for a perfect crystal, since a real one's defects can outnumber so few carriers. At 300 K so few carriers cross the gap that they aren't given.", "The remaining notes are on the crystal's structure and ground state.", "At its size, the gap in r²SCAN is typically 20 to 40% too narrow, by our tests, and can be under half the real one."]}, "run_times": {"this_property": ["r²SCAN+SOC single point with band energies, 3 runs (32 atoms, 18 k-points): from 50 s (bands at 26 k-points) to 3.8 min (bands at 176 k-points) on 16 vCPUs (AMD EPYC), summing to 7.5 min.", "r²SCAN+SOC single point with band energies, 2 runs (32 atoms, 18 k-points, bands at 104 k-points): 5.6 to 7.5 min each on 16 vCPUs (Intel Xeon).", "BoltzTraP2, band interpolation and Boltzmann transport, 3 runs (32 atoms, 22 bands): from 17 s (496 irreducible k-points) to 24 s (342 irreducible k-points) on 4 vCPUs (Intel Xeon), summing to 59 s.", "BoltzTraP2, band interpolation and search for valleys (32 atoms, 22 bands, 294 irreducible k-points): 2 s on 4 vCPUs (AMD EPYC).", "Together these used 5.6 vCPU-hours."]}}